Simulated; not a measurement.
{"formula": "Ca3HfZr2N6", "space_group": "C2/m", "property": "electric field gradients and quadrupole couplings", "method": {"name": "r²SCAN", "program": "dft", "known_error": "In our tests on 74 crystals, 83 quadrupole couplings of various elements lay typically 10% from the measured ones, and within 25% four times in five, though small ones can be far off."}, "notes": ["The gradients are for atoms at rest. Vzz is the tensor's principal value of largest size. A coupling is the size of eQVzz/h, for the isotope's tabulated quadrupole moment Q (Stone, IAEA, INDC(NDS)-0833, 2021). A site's number counts its element's sites in the structure's order.", "Spin–orbit coupling is left out, which can move the gradients at and beside Hf. In our tests it moved some heavy elements' by next to nothing, and Bi's in Bi₂Se₃ by over half."], "values": {"sites": {"Ca1": {"Vzz_1e21_V_per_m2": -2.23, "asymmetry": 0.15, "isotope": "43Ca", "quadrupole_coupling_size_MHz": 2.2, "highest_NQR_line_MHz": 0.471}, "Ca2": {"Vzz_1e21_V_per_m2": -2.29, "asymmetry": 0.08, "isotope": "43Ca", "quadrupole_coupling_size_MHz": 2.26, "highest_NQR_line_MHz": 0.483}, "Hf": {"Vzz_1e21_V_per_m2": 6.83, "asymmetry": 0.05, "isotope": "177Hf", "quadrupole_coupling_size_MHz": 556, "highest_NQR_line_MHz": 119}, "Zr": {"Vzz_1e21_V_per_m2": 3.02, "asymmetry": 0.04, "isotope": "91Zr", "quadrupole_coupling_size_MHz": 12.9, "highest_NQR_line_MHz": 3.85}, "N1": {"Vzz_1e21_V_per_m2": 0.28, "asymmetry": 0.7, "Vzz_axis": "at 39° to its shortest bond (to Hf)", "isotope": "14N", "quadrupole_coupling_size_MHz": 0.138, "highest_NQR_line_MHz": 0.127}, "N2": {"Vzz_1e21_V_per_m2": 0.25, "asymmetry": 0.2, "Vzz_axis": "at 57° to its shortest bond (to Zr)", "isotope": "14N", "quadrupole_coupling_size_MHz": 0.124, "highest_NQR_line_MHz": 0.099}, "N3": {"Vzz_1e21_V_per_m2": -0.24, "asymmetry": 0.33, "Vzz_axis": "at 75° to its shortest bond (to Hf)", "isotope": "14N", "quadrupole_coupling_size_MHz": 0.119, "highest_NQR_line_MHz": 0.099}}}, "structure": {"cell": {"a": 14.691, "b": 3.3, "c": 6.767, "beta": 105.31}, "sites": [["Ca", "2a", 0, 0, 0], ["Ca", "4i", 0.3335, 0, 0.6664], ["Hf", "2c", 0, 0, 0.5], ["Zr", "4i", 0.3337, 0, 0.1672], ["N", "4i", 0.1578, 0, 0.6016], ["N", "4i", 0.1744, 0, 0.0638], ["N", "4i", 0.4927, 0, 0.2718]], "relaxed_in": "r²SCAN", "starting_structure": "a calculated one from the Alexandria database"}, "ground_state": {"method": "r²SCAN", "program": "dft", "energy_above_hull_meV_per_atom": 1, "magnetic_order": "none"}, "notes_on_the_results": {"notes": ["By Löwdin's projections, N1's p orbital along the axis of Vzz holds 1.43 electrons, and the two across it 1.44 each on average; N2's p orbital along the axis of Vzz holds 1.43 electrons, and the two across it 1.44 each on average; N3's p orbital along the axis of Vzz holds 1.44 electrons, and the two across it 1.44 each on average. These counts move charge from anions to cations, so they compare only between sites with like neighbours, and to about 0.03 electron. In our tests an imbalance of under 0.2 electron followed the gradient poorly.", "The remaining notes are on the crystal's structure and ground state.", "At its size, the gap in r²SCAN is typically 20 to 40% too narrow, by our tests, and can be under half the real one."]}, "run_times": {"this_property": ["r²SCAN single point with electric field gradients (12 atoms, 288 k-points): 18 s on 4 vCPUs (AMD EPYC).", "r²SCAN single point (12 atoms, 288 k-points): 21 s on 4 vCPUs (AMD EPYC).", "Together these used 2.6 vCPU-minutes."]}}